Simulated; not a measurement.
{"formula": "Li2TaNbO6", "space_group": "R3", "property": "point defect", "of": {"defect": "Ta vacancy"}, "method": {"name": "DD-RSH-CAM supercell at one k-point, with the atoms relaxed from where r²SCAN left them after a search in PBEsol, and corrected for its size, with r²SCAN's changes of energy in a larger supercell of 190 atoms", "program": "VASP 6.6.1, with our DFT code for the band gap and the permittivities, and pydefect 0.10.1 for the correction", "known_error": "This sort of defect wasn't checked systematically, but donors' levels deeper than 0.1 eV were 0.4 eV from measured ones on average, and anion vacancies' 0.2 eV; those tests had no larger supercell and no relaxation in the hybrid."}, "notes": ["Charges from +3 to −5 were calculated, in a supercell of 80 atoms whose images lie 10.3 Å apart. There, at one mean-value k-point, away from Γ, VASP relaxed 48 defect structures with PBEsol, and then, with r²SCAN, the best at each charge that the defect held. A relaxation stops, often at its first step in the second functional, once it is predicted to gain under 4 meV more in the first or 8 meV in the second, and that gain is counted. One that runs out of steps may have up to 50 meV left. The size correction (after Kumagai and Oba) uses a static permittivity of 29 to 41 by axis.", "Each charge's spin was chosen at a k-point that splits degenerate levels, and in PBEsol unless another came close there, so a higher one may be the true one. Only the nearest neighbours are listed, so longer bonds may be left out.", "The remaining notes are on the crystal's structure and ground state.", "In a wide-gap oxide of Ti, V, Nb, Ta, Mo or W, the gap in r²SCAN is typically 0 to 15% below the measured edge of absorption, by our tests."], "caution": "Some of these results are doubtful; see the notes after them.", "values": {"host_band_gap_eV": 6.31, "stable_charges": null, "transition_levels": [{"charges": "+3/+2", "above_valence_band_eV": 1.3, "below_conduction_band_eV": 5.01}, {"charges": "+2/0", "above_valence_band_eV": null, "below_conduction_band_eV": null}, {"charges": "0/-1", "above_valence_band_eV": 2.99, "below_conduction_band_eV": 3.32}, {"charges": "-1/-5", "above_valence_band_eV": 3.12, "below_conduction_band_eV": 3.19}]}, "structure": {"cell": {"a": 5.136, "c": 13.84}, "sites": [["Li", "3a", 0, 0, 0], ["Li", "3a", 0, 0, 0.4965], ["Ta", "3a", 0, 0, 0.7152], ["Nb", "3a", 0, 0, 0.2159], ["O", "9b", 0.0456, 0.3437, 0.7814], ["O", "9b", 0.0466, 0.7029, 0.2817]], "relaxed_in": "r²SCAN", "starting_structure": "an ordered model of a disordered alloy, made by putting other elements into a structure from the Materials Project or the Crystallography Open Database and relaxing it with the learned potential PET-OMat"}, "ground_state": {"method": "r²SCAN", "program": "our DFT code", "energy_above_hull_meV_per_atom": 2, "magnetic_order": "none"}, "notes_on_the_results": {"notes": ["VASP then relaxed the perfect cell and ten of the defect's structures in DD-RSH-CAM, on the same lattice. The perfect cell's atoms moved by up to 0.04 Å, which gained 0.38 eV, and the defect's structures were given the same moves beforehand. The valence-band top is the perfect cell's highest level, moved by r²SCAN's step from its k-point to the true top. The gap of 6.31 eV is DD-RSH-CAM's by our DFT code on r²SCAN's structure, plus the 0.11 eV by which relaxing widened it at the cell's k-point. These values leave out spin–orbit coupling, which narrows the ground state's gap by 0.07 eV. DD-RSH-CAM's share of exact exchange falls from 100% at short range to 21% at long range, which is the inverse of the crystal's electronic permittivity, and is half way between at 0.3 Å. Where a band edge is made of d levels whose shell isn't full, DD-RSH-CAM's gap can be far too wide: by 1 to 3 eV in the monoxides from MnO to NiO (Liu et al., 2020, J. Phys.: Condens. Matter 32, 015502). In our tests it is 0.7 eV too wide in TiO₂, whose shell is empty, and in LiCoO₂, whose cobalt has no moment, it is 6.5 eV where HSE06 gives 4.2.", "The study in r²SCAN has these doubts. The closed shell at a charge of +1 came out unstable beside a stable open one, from whose structure it wasn't started. So a lower form or spin of it may have been missed, and its energy and levels aren't settled. With the Fermi level at the valence-band top, Nb on Ta's site and a distant vacancy of Nb together may cost less, so there this vacancy may turn into such a pair. With the Fermi level at the conduction-band bottom, Li on Ta's site and a distant vacancy of Li together cost 1.6 eV less, so there this vacancy may turn into such a pair. The hybrid started only from its structures, so a level beside a charge of +1 isn't settled here either.", "A hybrid can put a charge's structures and spins in another order than r²SCAN does, and tends to favour bonds between anions. So any other one that r²SCAN had relaxed was to be repeated too, if by r²SCAN's differences of energy it would come within 0.5 eV of being stable in DD-RSH-CAM, or within 0.8 eV where it has more such bonds than r²SCAN's choice. That added one relaxation, at a charge of −1, but that changes none of the stable states. These states were compared only in the first supercell.", "With r²SCAN, VASP also relaxed the states that are stable or nearly so in a larger supercell, of 190 atoms whose images lie 13.7 Å apart, and corrected them likewise. That changed their energies by +0.21 eV at +3, +0.06 eV at +2, +0.08 eV at +1, +0.01 eV at 0, 0.00 eV at −1, +0.03 eV at −2, −0.07 eV at −3, 0.00 eV at −4 and +0.24 eV at −5. DD-RSH-CAM wasn't run in that cell, and its energies at those charges are given the same changes. A still larger cell might move a level by up to as much again, either way.", "As the Fermi level rises through the gap, the defect's charge seems to go from +3 to +2, then 0, then −1, then −5. (+3/+2) lies 1.30 eV above the valence-band top and 5.01 eV below the conduction-band bottom. (+2/0) isn't settled, and came out 2.39 eV above the valence-band top and 3.93 eV below the conduction-band bottom. It takes more than one electron at once (negative U), and there the charge +1 lies 1.28 eV higher. (0/−1) lies 2.99 eV above the valence-band top and 3.32 eV below the conduction-band bottom. (−1/−5) lies 3.12 eV above the valence-band top and 3.19 eV below the conduction-band bottom. It takes more than one electron at once (negative U), and there the charge −2 lies 0.39 eV higher, −3 lies 0.92 eV higher and −4 lies 0.42 eV higher.", "Counting from the valence-band top, the study from r²SCAN's energies, in HSE06's gap of 5.1 eV, has (+3/+2) at 0.55 eV; (+2/0) at 1.43 eV; (0/−5) at 2.36 eV. That puts (+3/+2) 4.55 eV, (+2/0) 3.67 eV and (0/−5) 2.74 eV below HSE06's conduction-band bottom. Not all of that study's levels are settled.", "At a charge of −5, one Li atom nearby moves 1.4 Å towards the site, and then has 4 O at 1.79 to 2.02 Å, while 2 other Li atoms move 1.3 Å towards the site. At a charge of −1, with two unpaired electrons and 96% of the atoms' spin on two O, one O atom nearby moves 1.6 Å, into the empty site, and then has 1 O at 1.20 Å. At a charge of 0, with one unpaired electron and 83% of the atoms' spin on two O, one O atom nearby moves 1.8 Å, into the empty site, and then has 2 O at 1.29 to 1.33 Å. At a charge of +2, with one unpaired electron and 89% of the atoms' spin on two O, one O atom nearby moves 1.8 Å, into the empty site, and then has 2 O at 1.27 to 1.36 Å, while one other O atom moves 1.2 Å away from the site, and 5 atoms have between them formed 3 O–O bonds of 1.27 to 1.45 Å. At a charge of +3, one O atom nearby moves 1.4 Å towards the site, and then has 2 O at 1.42 Å, while 2 other O atoms move 1.2 Å, and 6 atoms have between them formed 4 O–O bonds of 1.41 to 1.45 Å.", "The defect's own relaxation in DD-RSH-CAM gained 0.23 eV at +3, 0.17 eV at +2, 0.24 eV at +1, 0.10 eV at 0, 0.26 eV at −1, 0.08 eV at −2, 0.09 eV at −3, 0.14 eV at −4 and 0.56 eV at −5.", "At a charge of 0 the defect can capture an electron from the conduction-band bottom, which frees 3.32 eV. Its luminescence isn't settled, since with the atoms held the charge of −1 didn't stay on the defect, so these numbers are only for information. The atoms then move, and give 2.99 eV to phonons, so the emission peaks at 0.33 eV. Of that relaxation, 0.25 eV is the correction for the cell's size, mostly for the ions' polarisation beyond it. The motion and its forces are only those within the cell. By the forces that set off that motion, the phonons' mean energy is 16 meV, and so the Huang–Rhys factor is 187. That makes the band 0.52 eV wide at half its height in the cold, and 0.94 eV at 300 K. The two states' parabolas cross 0.01 eV up, which is the classical barrier to capture without light. Any error in DD-RSH-CAM's gap passes into these energies.", "At a charge of +1 at least one starting structure didn't settle, or rearranged the whole cell, and is left out. At a charge of −3 or above, the vacancy's holes can bond the anions around it in many ways. So further starting structures brought those anions together, or moved one towards the empty site. The most promising new structures, if any, were also relaxed in r²SCAN, and count where it finds them clearly lower. A still lower one isn't ruled out. At a charge of −5 the correction for the cell's size is 2.1 eV. It takes the charge as a point, and hasn't been tested here at so high a charge, so what rests on that state is less sure than usual.", "In the study in r²SCAN, the last hole at a charge of +3 is bound hardly more deeply, if at all, than one that traps itself in the perfect crystal, which gains 0.75 eV with its self-interaction avoided. So it may belong or pass to the host, and that charge may not be stable.", "Separate calculations, on this crystal or similar ones, suggest that, at a charge of −2, −3, −4 or −5, the vacancy may have a lower structure than this search found, in which an atom of another element has left its own site for the empty one. So a level may be off by some tenths of an eV. The values and notes are for the structures that were found, which may persist behind a barrier that wasn't calculated."]}, "run_times": {"this_property": ["Our DFT code, r²SCAN DFPT permittivity and Born charges with their ground state (10 atoms, 98 k-points, further k-points of its own for the field's response): 8 s on 16 vCPUs (AMD EPYC).", "Our DFT code, RPA@r²SCAN dielectric matrix at one q-point with its ground state (10 atoms, 4 k-points, 946 empty bands, 150 eV screening cutoff): 7 s on 16 vCPUs (AMD EPYC).", "Our DFT code, DD-RSH-CAM single point (10 atoms, 4×4×4 k-mesh): 23 s on 16 vCPUs (AMD EPYC).", "Our DFT code, DD-RSH-CAM's screened stand-in single point with band energies (10 atoms, 4×4×4 k-mesh, bands at 6 k-points): 65 s on 16 vCPUs (AMD EPYC).", "Our DFT code, r²SCAN single point (10 atoms, 98 k-points): 5 s on 4 vCPUs (AMD EPYC).", "Our DFT code, HSE06 single point with band energies (10 atoms, 4×4×4 k-mesh, bands at 6 k-points): 18 s on 16 vCPUs (AMD EPYC).", "Our DFT code, r²SCAN single point with band energies (10 atoms, 6×6×6 k-mesh, bands at 4 k-points): 12 s on 4 vCPUs (Intel Xeon Platinum 8488C).", "Our DFT code, r²SCAN DFPT Γ-point phonons, permittivity and Born charges with their ground state (10 atoms, 98 k-points, further k-points of its own for the field's response): 14 s on 16 vCPUs (AMD EPYC).", "pydefect, finite-size charge corrections, 85 runs: 1 to 4 s each on 4 vCPUs, summing to 3.1 min.", "Its runs, timed or not, include those on the perfect crystal, and the semilocal search for the defect's structures."]}}